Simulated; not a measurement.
{"formula": "Sr2TeSe", "space_group": "R3m", "property": "refractive index and optical absorption", "method": {"name": "r²SCAN+rVV10 by independent particles, moved to HSE06's gap, without excitons, local fields, phonons or spin–orbit coupling", "program": "dft", "known_error": "In our tests on 54 crystals with direct gaps over 1.2 eV, it missed the refractive index measured below the gap by 3% on average, while Abbe numbers were about a quarter too high, and absorption near the edge was often only half the measured."}, "notes": ["If p, d or f levels of Te form a band edge, spin–orbit coupling mixes them, which can shrink the spread between polarisations.", "The onsets share the error of HSE06's gap. In our tests on 150 semiconductors to which it gave 1 to 4 eV, HSE06 missed the measured gap by 0.3 eV on average, and was up to about 1 eV too narrow in ionic ones.", "Coordinates of k are in the reciprocal axes of the conventional cell.", "The remaining notes are on the crystal's structure and ground state.", "The gap in r²SCAN+rVV10 is typically 20 to 30% too narrow, by our tests.", "With spin–orbit coupling a gap in r²SCAN+rVV10 is usually too narrow, so it needn't be nearer the real one than the gap without."], "caution": "Some of these results are doubtful; see the notes after them.", "values": {"refractive_index_at_long_wavelengths": 2.28, "electronic_permittivity": 5.19, "refractive_index_at_589_nm": 2.43, "refractive_index_at_589_nm_by_polarisation": {"across c": 2.4, "along c": 2.49}, "birefringence_at_long_wavelengths": 0.076, "birefringence_at_589_nm": 0.096, "abbe_number": 10, "onset_of_direct_absorption_at_1_per_μm_eV": 3.11, "onset_above_band_gap_eV": 0.55, "onset_of_direct_absorption_at_10_per_μm_eV": 3.37, "direct_absorption_at_589_nm_per_μm": 0, "efficiency_of_an_ideal_solar_cell_0.5_μm_thick_by_direct_absorption_percent": 2.7}, "structure": {"cell": {"a": 4.475, "c": 23.44}, "sites": [["Sr", "3a", 0, 0, 0], ["Sr", "3a", 0, 0, 0.1783], ["Te", "3a", 0, 0, 0.4212], ["Se", "3a", 0, 0, 0.5907]], "relaxed_in": "r²SCAN+rVV10", "starting_structure": "a calculated one from the Alexandria database"}, "ground_state": {"method": "r²SCAN+rVV10", "program": "dft", "energy_above_hull_meV_per_atom": 97, "magnetic_order": "none"}, "notes_on_the_results": {"notes": ["Every transition is moved up by 0.42 eV, which makes the least direct gap 3.11 eV, as in HSE06. The band gap in HSE06 is 2.56 eV, and without phonons nothing is absorbed between the two.", "The transition across r²SCAN+rVV10's least direct gap, at the zone-boundary point k = (0, 0.5, 1), is allowed: its Kane energy 2|p|²/m is 1.52 eV, as a mean over polarisations (2.3 across c and 0.00 along c).", "Some polarisation reaches 1 per μm at 3.11 eV, and at 3.34 eV all of them do, a spread of 0.23 eV. By axis, it is first reached at 3.11 eV across c and 3.34 eV along c.", "Up to 10 eV, the mean ε₂, smoothed by 0.1 eV, has peaks of 7.4 at 4.7 eV, 8.0 at 5.6 eV and 8.0 at 6.8 eV.", "Sunlight (AM1.5G) offers 5.5 mA/cm² above the band gap of 2.56 eV, of which a film 500 nm thick on a mirror, with no reflection at its front, absorbs 1.3 by direct transitions. With only the radiative loss of a perfect absorber with that gap, a film's efficiency would be 2.7%. With so indirect a gap a real film also absorbs with a phonon's help, as silicon does, and could be far more efficient.", "Spin–orbit coupling, which is left out, narrows the least direct gap by 0.26 eV, and may move the onsets by as much.", "The remaining notes are on the crystal's structure and ground state.", "Another structure of this formula, one from Alexandria in space group R-3m, lies 80 meV per atom below the crystal."]}, "run_times": {"this_property": ["HSE06 single point with band energies (4 atoms, 64 k-points, bands at 2 k-points): 18 s on 16 vCPUs (Intel Xeon).", "r²SCAN+rVV10 single point with independent-particle optics (4 atoms, 196 k-points, 60 bands, k·p interpolation between the k-points): 46 s on 4 vCPUs (Intel Xeon).", "r²SCAN+rVV10 single point with independent-particle optics (4 atoms, 196 k-points, 1 k-point for the optics, 21 empty bands): 23 s on 4 vCPUs (Intel Xeon).", "Together these used 9.4 vCPU-minutes."]}}